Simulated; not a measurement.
{"formula": "Ca3YV4O12", "space_group": "Pm", "property": "Bader charges", "method": {"name": "r²SCAN+U (U = 1 eV on V), with Bader's analysis of the density", "program": "our DFT code", "known_error": "In our tests on over 100 crystals, our DFT code's and VASP's mean charges of an element differed by 0.01 e in the median, and by about 0.3 e at most, in perchlorates, where our DFT code's match a calculation with all the electrons."}, "notes": ["Sites are numbered by element in the order of the structure's list, and are given only where an element's atoms differ by 0.05 e or more.", "A Bader charge is not an oxidation state: in a salt it's usually smaller, and in an alloy it also counts how the atoms share the space.", "Our own script averages the atoms' charges, and gives any maximum of the density on a bond between two like atoms of a non-metal or metalloid to those atoms.", "Electrons between the atoms, as in an electride, count as an atom's unless the density has a maximum there.", "The remaining notes are on the crystal's structure and ground state.", "r²SCAN+U can choose the wrong magnetic order, or give one to a crystal that really has none.", "A U can give moments to a compound with one d electron that really has none, as it does the metal SrVO₃, and VO₂, whose ions really pair."], "caution": "The crystal's structure or ground state is in some doubt; see the notes after the results.", "structure": {"cell": {"a": 5.288, "b": 7.635, "c": 5.374, "beta": 90.23}, "sites": [["Ca", "1a", 0, 0, 0], ["Ca", "1a", 0.485, 0, 0.497], ["Ca", "1b", 0.5034, 0.5, 0.5844], ["Y", "1b", 0.982, 0.5, 0.0937], ["V", "2c", 0.4904, 0.2476, 0.0382], ["V", "2c", 0.9955, 0.2477, 0.5413], ["O", "1a", 0.5699, 0, 0.0636], ["O", "1a", 0.9156, 0, 0.5639], ["O", "1b", 0.0715, 0.5, 0.5132], ["O", "1b", 0.4012, 0.5, 0.0203], ["O", "2c", 0.1939, 0.2146, 0.2545], ["O", "2c", 0.2948, 0.2109, 0.7566], ["O", "2c", 0.6998, 0.2949, 0.3189], ["O", "2c", 0.7973, 0.2959, 0.8299]], "relaxed_in": "r²SCAN+U (U = 1 eV on V)", "starting_structure": "a guess, made by putting other elements into another crystal's structure, and relaxing or resizing it with learned potentials"}, "values": {"mean_charges_e": {"Ca": 1.6, "Y": 2.24, "V": 2.14, "O": -1.3}, "charges_of_unlike_sites_e": {"O1": -1.31, "O2": -1.31, "O3": -1.33, "O4": -1.33, "O5": -1.29, "O6": -1.27, "O7": -1.3, "O8": -1.31}, "mean_basin_volumes_Å3": {"Ca": 11.1, "Y": 12.0, "V": 6.9, "O": 12.0}}, "ground_state": {"method": "r²SCAN+U", "program": "our DFT code", "energy_above_hull_meV_per_atom": 1, "magnetic_order": "antiferromagnetic"}, "notes_on_the_results": {"notes": ["The remaining notes are on the crystal's structure and ground state.", "Against the structure on which the magnetic orders were first compared, the lowest one's relaxation strains the crystal by up to 1.4% and shifts atoms by up to 0.05 Å.", "The crystal comes out as a metal with its U, which suits insulators: a U favours moments, and an order of charges or orbitals that would open a gap can be missed."]}, "run_times": {"this_property": ["Our DFT code, r²SCAN+U single point with Bader charges (20 atoms, 420 k-points, spin-polarised): 3.7 min on 16 vCPUs (AMD EPYC)."]}}